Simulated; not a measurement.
{"formula": "LiEuPSe4", "space_group": "Ama2", "property": "Bader charges", "method": {"name": "r²SCAN+rVV10, with Bader's analysis of the density", "program": "our DFT code", "known_error": "In our tests on over 100 crystals, our DFT code's and VASP's mean charges of an element differed by 0.01 e in the median, and by about 0.3 e at most, in perchlorates, where our DFT code's match a calculation with all the electrons."}, "notes": ["Sites are numbered by element in the order of the structure's list, and are given only where an element's atoms differ by 0.05 e or more.", "A Bader charge is not an oxidation state: in a salt it's usually smaller, and in an alloy it also counts how the atoms share the space.", "Our own script averages the atoms' charges, and gives any maximum of the density on a bond between two like atoms of a non-metal or metalloid to those atoms.", "The remaining notes are on the crystal's structure and ground state.", "A real form can lie above another if it is made at high pressure or temperature. DFT can also misrank two forms, as r²SCAN puts rutile above anatase, and hcp Co above bcc.", "r²SCAN can make the volume of a compound of divalent Eu 5% too small.", "r²SCAN puts europium's filled 4f states too high, so the real gap may be much wider than r²SCAN's.", "r²SCAN+rVV10 can choose the wrong magnetic order, or give one to a crystal that really has none."], "caution": "The crystal's structure or ground state is in some doubt; see the notes after the results.", "values": {"mean_charges_e": {"Li": 0.89, "Eu": 1.5, "P": 0.48, "Se": -0.72}, "charges_of_unlike_sites_e": {"Se1": -0.8, "Se2": -0.63, "Se3": -0.72}, "mean_basin_volumes_Å3": {"Li": 4.0, "Eu": 21.5, "P": 14.6, "Se": 33.8}}, "structure": {"cell": {"a": 9.756, "b": 9.84, "c": 7.331}, "sites": [["Li", "4a", 0, 0, 0], ["Eu", "4a", 0, 0, 0.4737], ["P", "4b", 0.25, 0.2097, 0.9842], ["Se", "4b", 0.25, 0.0231, 0.1605], ["Se", "4b", 0.25, 0.3909, 0.1619], ["Se", "8c", 0.0594, 0.209, 0.8175]], "relaxed_in": "r²SCAN+rVV10", "starting_structure": "a calculated one from the Materials Project"}, "ground_state": {"method": "r²SCAN+rVV10", "program": "our DFT code", "energy_above_hull_meV_per_atom": 70, "magnetic_order": "antiferromagnetic"}, "notes_on_the_results": {"notes": ["The remaining notes are on the crystal's structure and ground state.", "Another structure of this formula, one built by analogy with a form of LiEuPS₄, in space group I4_1/acd, lies 42 meV per atom below the crystal."]}, "run_times": {"this_property": ["Our DFT code, r²SCAN+rVV10 single point with Bader charges (28 atoms, 128 k-points, spin-polarised): 4.3 min on 16 vCPUs (AMD EPYC)."]}}